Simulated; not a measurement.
{"formula": "ZnS", "space_group": "R3m", "property": "Seebeck coefficient against doping and temperature", "of": {"carriers": "electrons"}, "method": {"name": "Boltzmann equation at a constant relaxation time, on r²SCAN's bands with spin–orbit coupling", "program": "The DFT code and BoltzTraP2 26.3.1", "known_error": "In our only tests with gaps over 1 eV in r²SCAN, on three oxides and TiCoSb, whose gaps reach 2.2 eV, it fell short of all 14 measured coefficients, typically by a third. Our checks add no k-points between the lines that a note describes, so a value can occasionally be off by several times what they show, above all where many bands cross near an edge, as in a supercell."}, "notes": ["Each mass is that of one parabolic band with as many electrons and the same conductivity or Seebeck coefficient.", "The values without an axis are for grains of all orientations side by side.", "While one sign of carrier conducts, the coefficient depends on how the relaxation time changes with energy, and not on its length. The second set of values has scattering in proportion to the density of states, which in doped crystals missed measurements by more, nearly always falling short, and sometimes had the wrong sign.", "The highest power factor is sought among the dopings of 10¹⁷ to 10²¹ per cm³ that give the coefficient the carriers' own sign, and leave the Fermi level within 0.5 eV of the gap.", "Doping only moves the Fermi level in the static crystal's bands, which is crude at 10²¹ per cm³. Phonon drag and polarons are left out, and whether the crystal can be so doped or so heated isn't calculated.", "The remaining notes are on the crystal's structure and ground state.", "The gap in r²SCAN is typically 20 to 30% too narrow, by our tests."], "caution": "Some of these results are doubtful; see the notes after them.", "structure": {"cell": {"a": 3.807, "c": 46.807}, "sites": [["Zn", "3a", 0, 0, 0], ["Zn", "3a", 0, 0, 0.1334], ["Zn", "3a", 0, 0, 0.2667], ["Zn", "3a", 0, 0, 0.4], ["Zn", "3a", 0, 0, 0.5335], ["S", "3a", 0, 0, 0.0499], ["S", "3a", 0, 0, 0.1834], ["S", "3a", 0, 0, 0.3166], ["S", "3a", 0, 0, 0.45], ["S", "3a", 0, 0, 0.5834]], "relaxed_in": "r²SCAN", "starting_structure": "a measured one from the Crystallography Open Database"}, "values": {"net_doping_per_cm3": [1e+18, 1e+19, 1e+20, 1e+21], "seebeck_coefficient_microvolt_per_K": {"300 K": [-288, -117, -31, null], "600 K": [-378, -191, -60, null], "900 K": [-433, -241, -87, null]}, "seebeck_coefficient_with_scattering_by_density_of_states_microvolt_per_K": {"300 K": [-243, -81, -13, null], "600 K": [-328, -144, -28, null], "900 K": [-378, -188, -44, null]}, "seebeck_coefficient_by_axis_microvolt_per_K": {"a": {"300 K": [-288, -117, -31, null], "600 K": [-378, -191, -60, null], "900 K": [-433, -241, -89, null]}, "c": {"300 K": [-288, -117, -31, null], "600 K": [-379, -191, -59, null], "900 K": [-433, -240, -85, null]}}, "conductivity_over_relaxation_time_1e18_per_ohm_m_s": {"300 K": [0.14, 1.3, 11, null], "600 K": [0.13, 1.3, 11, null], "900 K": [0.12, 1.2, 10, null]}, "conductivity_over_relaxation_time_by_axis_1e18_per_ohm_m_s": {"a": {"300 K": [0.13, 1.3, 10, null], "600 K": [0.12, 1.2, 10, null], "900 K": [0.12, 1.1, 9.9, null]}, "c": {"300 K": [0.15, 1.4, 12, null], "600 K": [0.14, 1.4, 12, null], "900 K": [0.13, 1.3, 11, null]}}, "fermi_level_above_the_conduction_band_bottom_eV": {"300 K": [-0.02, 0.07, 0.34, null], "600 K": [-0.1, 0.05, 0.33, null], "900 K": [-0.2, 0.0, 0.32, null]}, "conductivity_mass_in_electron_masses": {"300 K": [0.21, 0.21, 0.26, null], "600 K": [0.22, 0.22, 0.27, null], "900 K": [0.23, 0.24, 0.27, null]}, "seebeck_mass_in_electron_masses": {"300 K": [0.2, 0.2, 0.22, null], "600 K": [0.2, 0.21, 0.22, null], "900 K": [0.21, 0.21, 0.22, null]}, "highest_power_factor_over_relaxation_time_1e10_W_per_m_K2_s": {"300 K": 1.8, "600 K": 5.0, "900 K": 8.8}, "doping_at_that_power_factor_per_cm3": {"300 K": 8e+18, "600 K": 2e+19, "900 K": 4e+19}, "seebeck_coefficient_at_that_power_factor_microvolt_per_K": {"300 K": -131, "600 K": -137, "900 K": -140}, "gap_of_these_bands_eV": 2.74}, "ground_state": {"method": "r²SCAN", "program": "dft", "energy_above_hull_meV_per_atom": 0, "magnetic_order": "none"}, "notes_on_the_results": {"notes": ["The bands have a gap of 2.74 eV, against a gap of 2.76 eV without spin–orbit coupling.", "The sums count the calculated bands' states within 1.2 eV of the band edges, with BoltzTraP2's limit on the Fermi function's argument (fd._FD_XMAX) set to 60. For the second set, our script finds the mean squared velocity at each energy in bins of 0.005 meV, on up to eight randomly shifted k-meshes.", "BoltzTraP2 interpolated the bands from 228 k-points that symmetry leaves distinct, and misses further points near the edges by about 1 meV. The crystal's lattice planes lie up to 15.6 Å apart, so each k-point near a band edge was put on a line of 16 across the zone, at right angles to those planes. As a check, the sums were repeated with lines of half as many, and with a Fourier series that is smoother from one line to the next, each time with other random shifts. That changes the given tables of Seebeck coefficients and conductivities by 1% or less, with a coefficient's size taken as at least 86 μV/K and at most 500.", "A null Seebeck coefficient at one doping is where the Fermi level would lie over 0.5 eV beyond the gap, which wasn't calculated."]}, "run_times": {"this_property": ["r²SCAN+SOC single point with band energies, 3 runs (10 atoms, 64 k-points): from 14 s (bands at 28 k-points) to 16 s (bands at 42 k-points) on 16 vCPUs (AMD EPYC), summing to 44 s.", "r²SCAN+SOC single point with band energies, 2 runs (10 atoms, 64 k-points): 37 s (bands at 3 k-points) and 4.9 min (bands at 161 k-points) on 4 vCPUs (Intel Xeon).", "BoltzTraP2, band interpolation and Boltzmann transport, 3 runs (10 atoms, 32 bands): from 70 s (228 irreducible k-points) to 83 s (136 irreducible k-points) on 4 vCPUs (AMD EPYC), summing to 3.7 min.", "Together these used 49 vCPU-minutes."]}}